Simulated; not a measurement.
{"formula": "Cu2PtO4", "space_group": "C2/m", "property": "magnetic ground state among collinear orders", "method": {"name": "r²SCAN", "program": "dft", "known_error": "On oxides and halides that come out as metals without a U in our tests, it told rightly whether a magnet has a net moment or is an antiferromagnet in 25 of 44, and gave moments to 32 of 38 that have no magnetic order. Its competing phases and elements may have used any of our builds. Put on one zero, their energies agreed within 0.13 meV per atom in nine of ten, but about one magnetic run in fifty ended in another state."}, "notes": ["The moments are spins alone, and a site's is that within a sphere whose radius is about 0.4 of its atom's shortest bond.", "A label such as O1 counts that element's sites, in the structure's order.", "The values with spin–orbit coupling rest on a further run, with no atom moved and the spins started along c. All the others leave it out.", "r²SCAN binds monovalent Cu in oxides too weakly against divalent Cu and the metal, by about 0.1 eV for each Cu atom in our test against measurement. So it makes Cu₂O unstable against CuO and Cu, though the real one is stable.", "Without a U, r²SCAN can turn an insulating oxide or halide with moments into a metal.", "r²SCAN can give a metal moments that are too large, or that the real one lacks, and can choose the wrong order."], "caution": "Some of these results are doubtful; see the notes after them.", "structure": {"cell": {"a": 10.706, "b": 3.228, "c": 4.851, "beta": 112.19}, "sites": [["Cu", "4i", 0.3089, 0, 0.3367], ["Pt", "2a", 0, 0, 0], ["O", "4i", 0.1435, 0, 0.4114], ["O", "4i", 0.4035, 0, 0.0855]], "relaxed_in": "r²SCAN", "starting_structure": "a calculated one from the Alexandria database"}, "values": {"magnetic_order": "antiferromagnetic", "kind_of_order_is_decided_in_this_method": false, "net_moment_μB_per_formula_unit": 0.0, "site_moments_μB": {"Cu": [0.58, -0.58], "O1": [0.25, -0.25], "O2": [0.08, -0.08]}, "with_spin_orbit": {"sizes_of_spin_moments_μB": {"Cu": 0.57, "O": {"from": 0.08, "to": 0.24}}}, "without_it_on_the_same_k_points": {"sizes_of_spin_moments_μB": {"Cu": 0.58, "O": {"from": 0.08, "to": 0.25}}}, "list_of_orders": [{"order": "the ground state's order (spins opposed in none of the Cu–Cu pairs at 2.87 Å, all at 3.44 Å and all at 3.78 Å)", "energy_meV_per_magnetic_atom": -1.2}, {"order": "parallel spins", "energy_meV_per_magnetic_atom": 0}, {"order": "spins opposed in none of the Cu–Cu pairs at 2.87 Å, none at 3.44 Å and all at 3.78 Å", "energy_meV_per_magnetic_atom": 8.0}, {"order": "spins opposed in all of the Cu–Cu pairs at 2.87 Å, all at 3.44 Å and all at 3.78 Å", "energy_meV_per_magnetic_atom": 18.5}]}, "ground_state": {"method": "r²SCAN", "program": "dft", "energy_above_hull_meV_per_atom": 105}, "notes_on_the_results": {"notes": ["By their coarse meshes of k-points, the list's energies can be several meV off.", "The magnetic order is undecided, since the lowest states are too close to rank with confidence. One of them has a net moment of 2.0 μB per formula unit, and the values are for another. Spins are parallel out to 3.23 Å, and opposed in all of the Cu–Cu pairs at 3.43 Å and in all at 3.79 Å.", "This is the lowest state found from 14 collinear starts. The list's distances and energies, per Cu, are from rougher runs with fewer k-points, on the structure relaxed from parallel spins. With the two compared states relaxed and with the full k-points, this state lies 1.0 meV per Cu below parallel spins. The list leaves out further states, from +19.8 up."]}}